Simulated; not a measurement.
{"formula": "PuSe2I2", "space_group": "P-1", "property": "magnetic ground state among collinear orders", "method": {"name": "r²SCAN+rVV10", "program": "dft", "known_error": "On compounds of Ce, Yb and the actinides in our tests, it told rightly whether a magnet has a net moment or is an antiferromagnet in 29 of 41, and gave moments to 30 of 43 that have no magnetic order."}, "notes": ["The moments are spins alone, and a site's is that within a sphere whose radius is about 0.4 of its atom's shortest bond.", "A label such as Se1 counts that element's sites, in the structure's order.", "The values with spin–orbit coupling rest on a further run, with no atom moved and the spins started along c. All the others leave it out. A small change in an actinide's spin doesn't show that the coupling matters little.", "A partly filled 5f shell has several states in r²SCAN, and a calculation can end in one that is up to 0.1 eV per atom above the lowest, with another gap and another ranking of the magnetic orders.", "The moments on plutonium are the spins alone, without the orbital moment, which opposes the spin and is usually as large or larger. The real moments on plutonium, and their order, may be quite different, or they may vanish. With five 5f electrons plutonium's real moment is about 1 μB at most, and with six it is zero, so a larger spin here doesn't mean a larger real moment.", "r²SCAN puts the filled 5f levels of plutonium too high and the empty ones too low, so the real gap may be much wider than r²SCAN's, as it was by 1.5 to 2 eV in our tests of three dioxides."], "caution": "Some of these results are doubtful; see the notes after them.", "structure": {"cell": {"a": 7.63, "b": 7.654, "c": 7.866, "alpha": 86.72, "beta": 64.16, "gamma": 59.87}, "sites": [["Pu", "2i", 0.1483, 0.1409, 0.4975], ["Se", "2i", 0.1666, 0.9371, 0.1832], ["Se", "2i", 0.1873, 0.7671, 0.6314], ["I", "2i", 0.2833, 0.424, 0.2447], ["I", "2i", 0.3316, 0.2013, 0.7574]], "relaxed_in": "r²SCAN+rVV10", "starting_structure": "a calculated one from the Open Quantum Materials Database"}, "values": {"magnetic_order": "antiferromagnetic", "kind_of_order_is_decided_in_this_method": true, "net_moment_μB_per_formula_unit": 0.0, "site_moments_μB": {"Pu": [4.36, -4.36], "Se1": [0.11, -0.11], "Se2": [0.12, -0.12], "I1": [0.07, -0.07], "I2": [0.07, -0.07]}, "with_spin_orbit": {"sizes_of_spin_moments_μB": {"Pu": 4.13}}, "without_it_on_the_same_k_points": {"sizes_of_spin_moments_μB": {"Pu": 4.36}}, "list_of_orders": [{"order": "the ground state's order (spins opposed in none of the Pu–Pu pairs at 3.82 Å, none at 4.69 Å, none at 4.77 Å and all at 6.96 Å)", "energy_meV_per_magnetic_atom": -3.4}, {"order": "spins opposed in none of the Pu–Pu pairs at 3.82 Å, none at 4.69 Å, all at 4.77 Å and all at 6.96 Å", "energy_meV_per_magnetic_atom": -0.5}, {"order": "parallel spins", "energy_meV_per_magnetic_atom": 0}, {"order": "spins opposed in none of the Pu–Pu pairs at 3.82 Å, none at 4.69 Å, all at 4.77 Å and none at 6.96 Å", "energy_meV_per_magnetic_atom": 2.2}, {"order": "spins opposed in all of the Pu–Pu pairs at 3.82 Å, none at 4.69 Å, none at 4.77 Å and all at 6.96 Å", "energy_meV_per_magnetic_atom": 12.0}]}, "ground_state": {"method": "r²SCAN+rVV10", "program": "dft", "energy_above_hull_meV_per_atom": 14}, "notes_on_the_results": {"notes": ["By their coarse meshes of k-points, the list's energies can be several meV off.", "Spins are parallel out to 4.77 Å, and opposed in all of the Pu–Pu pairs at 6.96 Å and in none at 7.63 Å. The spins form alternating (001) layers, 6.9 Å apart.", "This is the lowest state found from 21 collinear starts. The list's distances and energies, per Pu, are from rougher runs with fewer k-points, on the structure relaxed from parallel spins. With the full k-points, and relaxed only where that promised a gain, this state lies 3.3 meV per Pu below parallel spins. Relaxing this order promised next to no gain, so its structure is the one to which the parallel start relaxed. The list leaves out further states, from +2.2 up.", "The ground state's band edges weren't searched for again with spin–orbit coupling, so its gap with that may be too wide."]}}